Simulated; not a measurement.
{"series": "The residual resistivity of carbides with Cl on sites of C, about 12 for each 100 of all the crystal's sites", "what_changes": "the host", "about": "These values are gathered from the members' own records, and the series may have further members that aren't given here. A pair of members is compared in the methods that have both. The methods disagree on it if two put it in opposite orders, each by more than any stated margin, and it's otherwise too close to tell if one is within that margin. Signs are counted likewise. A percentage is null where the mean size is within the margin. Agreement between methods doesn't show that they're right.", "quantities": [{"quantity": "the residual resistivity, in µΩ·cm", "methods_and_checks": ["The Kubo–Greenwood formula on plane-wave DFT in VASP, with our own extrapolation from an added scattering rate η to none, in three random supercells of about 200 sites, with their atoms at rest after relaxations by a learned potential and then PBEsol. The cells' scatter leaves a value unsure by several per cent or more, in all the methods alike, so close members' order is unsure. We didn't calculate whether a crystal would hold so much disorder. We compared about 680 of our results with about 3 defects for each 100 sites, in PBEsol, with the dilute limit by another method and program, which they needn't match exactly. In hosts with ample carriers, about 530 defects with no spin gave a median of 0.99 times that limit, with four fifths between 0.78 and 1.22 times, and all between 0.3 and 2.5. Another 70 weak scatterers, whose limit is under 5 µΩ·cm, gave 0.8 to 2.3 times, and 34 that were run with spin 0.2 to 1.9. In semimetals and other hosts with few carriers, 46 gave 0.1 to 3.3 times. That leaves out the cases that we call unresolved and ten whose guests lay in another place, and no larger amount was compared. The functionals share these errors, so their spread is no bound on them. This method narrowly passed its lab check on crystals. r²SCAN (or PBEsol, for three with moments) was off by a factor of 1.32 on average, where our limit for passing is 1.35, against the measured residual resistivities of 21 crystals with 2 to 26% of vacancies or solutes. It gave 0.6 to 1.3 times the measured value, but 3.5 times for one nitride whose perfect crystal is unstable. It put in the right order all ten pairs that differ only in amount, and whose measured values differ by over 20%. None had interstitials or exchanged atoms, and none was of NiAl, TiN, Ru, Mo, Rh or Ir."], "members": [{"member": "TaC (rock salt), with 12.0 for each 100 of all its sites, which is 24% of its C sites", "note": "In the relaxation up to 27% of a cell's atoms on sites moved by over 0.6 Å, so the lattice has partly rebuilt itself, and the name says only how it began. A cell changed its shape by 10%, which a film's surroundings might not allow. A relaxation stopped early, with forces of up to 0.18 eV/Å and pressures of up to 0.2 GPa.", "r²SCAN": 149.0, "PBEsol": 142.0, "LDA": 142.0}, {"member": "TiC (rock salt), with 12.0 for each 100 of all its sites, which is 24% of its C sites", "r²SCAN": 136.0, "PBEsol": 132.0, "LDA": 132.0}, {"member": "WC (WC type), with 11.8 for each 100 of all its sites, which is 24% of its C sites", "r²SCAN": 116.0, "PBEsol": 112.0, "LDA": 112.0}], "agreement": {"margin": 2.0, "all methods": {"on_each_member's_sign": {"agree": 3, "disagree": 0}, "on_each_pair's_order": {"agree": 3, "disagree": 0}}, "PBEsol against r²SCAN": {"on_each_member's_sign": {"agree": 3, "disagree": 0}, "on_each_pair's_order": {"agree": 3, "disagree": 0}, "mean_difference": -5.0, "mean_absolute_difference_as_percent_of_the_mean_size": 3.7, "mean_absolute_difference_in_changes_between_members_as_percent_of_their_mean_size": 9.1}, "LDA against r²SCAN": {"on_each_member's_sign": {"agree": 3, "disagree": 0}, "on_each_pair's_order": {"agree": 3, "disagree": 0}, "mean_difference": -5.0, "mean_absolute_difference_as_percent_of_the_mean_size": 3.7, "mean_absolute_difference_in_changes_between_members_as_percent_of_their_mean_size": 9.1}}}]}